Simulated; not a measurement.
{"formula": "Ba2HfTiO6", "space_group": "P4mm", "property": "Pockels effect", "method": {"name": "r²SCAN perturbation theory for χ⁽²⁾, the Raman tensors, the Born charges and the vibrations at Γ, in a clamped cell at 0 K and at low optical frequency", "program": "The DFT code, with our own scripts for combining those by Veithen, Gonze and Ghosez's formula", "known_error": "In our tests on ten bulk crystals with gaps over 1.5 eV in r²SCAN, a main entry was typically 16% from the measured one and 0.6 to 1.3 times it, but three or four times off against films of AlN and GaN, and other entries were rougher."}, "notes": ["r is in Voigt's notation, with x, y and z along a, b and c. Symmetry gives the entries that aren't listed, and all change sign in the inverted crystal.", "Each largest value is over all polarisations of the light and directions of the field. The field's sense, which isn't given, is the one that makes r positive, and its parts' signs follow that.", "A field E changes the refractive index n by −n³rE/2.", "The values leave out spin–orbit coupling.", "The remaining notes are on the crystal's structure and ground state.", "The gap in r²SCAN is typically 20 to 30% too narrow, by our tests."], "values": {"largest_r_pm_per_V": 11.2, "largest_n3r_pm_per_V": 115, "largest_n3r_over_the_permittivity_along_the_field_pm_per_V": 2.74, "of_the_largest_r": {"light_polarised": "at θ = 44° from z, at any φ", "field": "at θ = 70° from z and at the light's φ", "electrons_part_pm_per_V": 0.94, "ions_part_pm_per_V": 10.3, "clamped_permittivity_along_the_field": 51.9, "vibrations_that_give_most": [{"frequency_cm-1": 173, "part_pm_per_V": 7.67, "kinetic_energy": "72% on O and 23% on Hf"}]}, "of_the_largest_n3r_over_the_permittivity": {"light_polarised": "at θ = 45° from z, at any φ", "field": "at θ = 30° from z and at the light's φ", "refractive_index": 2.17, "r_pm_per_V": 8.61, "electrons_part_pm_per_V": 0.88, "ions_part_pm_per_V": 7.73, "clamped_permittivity_along_the_field": 32.1, "vibrations_that_give_most": [{"frequency_cm-1": 173, "part_pm_per_V": 4.06, "kinetic_energy": "72% on O and 23% on Hf"}, {"frequency_cm-1": 332, "part_pm_per_V": 1.55, "kinetic_energy": "51% on Ti and 47% on O"}]}, "r_pm_per_V": {"r51": 10.6, "r33": 4.4, "r13": 3.35}, "electrons_parts_pm_per_V": {"r51": 0.81, "r33": 0.34, "r13": 0.76}, "ions_parts_pm_per_V": {"r51": 9.75, "r33": 4.06, "r13": 2.59}, "refractive_indices_for_light_polarised": {"across c": 2.207, "along c": 2.136}}, "structure": {"cell": {"a": 5.75, "c": 4.173}, "sites": [["Ba", "2c", 0.5, 0, 0], ["Hf", "1a", 0, 0, 0.4912], ["Ti", "1b", 0.5, 0.5, 0.529], ["O", "1a", 0, 0, 0.9874], ["O", "1b", 0.5, 0.5, 0.9613], ["O", "4d", 0.257, 0.257, 0.4826]], "relaxed_in": "r²SCAN", "starting_structure": "a calculated one, made by putting other elements into a structure from the Materials Project or the Crystallography Open Database and relaxing it with the learned potential PET-OMat"}, "ground_state": {"method": "r²SCAN", "program": "dft", "energy_above_hull_meV_per_atom": 2, "magnetic_order": "none"}, "notes_on_the_results": {"notes": ["The electrons' response keeps r²SCAN's own gap, which is about 2.9 eV on its k-mesh, though a mesh can miss the band edges. The cell is clamped, as above its acoustic resonances, so the part that a piezoelectric strain adds is left out.", "The product n³r is largest for about the same light and field as r."]}, "run_times": {"this_property": ["r²SCAN DFPT Raman tensors and χ⁽²⁾ with their ground state (10 atoms, 96 k-points, further k-points of its own for the field's response): 45 s on 16 vCPUs (AMD EPYC).", "r²SCAN DFPT Γ-point phonons, permittivity and Born charges with their ground state (10 atoms, 175 k-points, further k-points of its own for the field's response): 68 s on 4 vCPUs (AMD EPYC 9R45).", "Together these used 17 vCPU-minutes."]}}